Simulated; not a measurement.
{"formula": "La4Mg3Fe2", "space_group": "P2/m", "property": "orbital make-up of the electronic states", "method": {"name": "r²SCAN, with Löwdin's projections of the states", "program": "our DFT code", "known_error": "In our tests on 61 crystals, our DFT code and VASP agreed within 0.05 eV on a centre and 1 point on a share nine times in ten, but another choice of orbitals often changes a share by 10 to 60% of itself, and typically moves a centre by 0.1 eV, or by 0.3 for an early metal's d and 0.7 for a metal's p."}, "notes": ["Our DFT code projects the states on free atoms' orbitals, made orthogonal by Löwdin's method, and our own script averages over energy, so counts and shares are approximate.", "A shell's centre is the mean energy of the middle 80% of its filled states, over all its element's atoms, and its marks are the means around their 10% and 90% points. Its count includes its share of the bonds, so a formally empty shell has one too.", "Energies are from the Fermi level, and states are counted down to −12 eV, or −17 for La 5d. A shell may have gaps between its marks, so its centre is a mean and needn't be a level. Weight in a distant band can pull a mark far out, and the centre too.", "Densities of states are of both spins, and are converged to about 5%, except beside narrow peaks and in dips. Those at the Fermi level are averaged over about 0.1 eV, so beside a steep edge they take in its tail.", "The rest of the states lies in shells that aren't named, such as most elements' outer s, or in no orbital, as between the atoms. Most metals' empty p shells aren't projected on, so their neighbours' counts and shares take in part of that weight.", "The d shell of La is wide enough to take in part of the neighbours' states, so its weight in the filled states and at the Fermi level can be too high.", "The f shell of La is empty in the free atom, so its count is mixed in from other states, and its weight in the filled states and at the Fermi level depends much on the projection.", "The remaining notes are on the crystal's structure and ground state.", "r²SCAN puts the magnetic metals Cr, Fe and Co too low in energy beside many of their compounds, so one that has been made can seem unstable, most of all where that element is among its competing phases.", "r²SCAN can give a metal moments that are too large, or that the real one lacks, and can choose the wrong order."], "values": {"filled_shells": {"La 5d": {"electrons_per_atom": 2.7, "centre_eV": -1.42, "lower_mark_eV": -3.1, "upper_mark_eV": -0.3}, "La 4f": {"electrons_per_atom": 0.1, "centre_eV": -0.99, "lower_mark_eV": -2.7, "upper_mark_eV": -0.1}, "Fe 3d": {"electrons_per_atom": 6.8, "centre_eV": -2.19, "lower_mark_eV": -3.5, "upper_mark_eV": -0.7}}, "states_at_the_fermi_level_per_eV_per_atom": 0.82, "mean_states_per_eV_per_atom_in_ranges_from_the_fermi_level": {"−1.5 to 0 eV": 0.98, "−0.3 to 0 eV": 0.81, "0 to 0.3 eV": 0.92, "0 to 1.5 eV": 1.03}, "shares_at_the_fermi_level_percent": {"La 5d": 56, "Fe 3d": 13, "La 4f": 6, "the rest": 25}, "states_at_the_fermi_level_per_eV_per_atom_of_its_element": {"La 5d": 1.04, "La 4f": 0.11, "Fe 3d": 0.47}}, "structure": {"cell": {"a": 7.837, "b": 3.991, "c": 8.554, "beta": 109.89}, "sites": [["La", "2m", 0.0919, 0, 0.7206], ["La", "2m", 0.3896, 0, 0.1897], ["Mg", "1b", 0, 0.5, 0], ["Mg", "2n", 0.295, 0.5, 0.506], ["Fe", "2n", 0.3609, 0.5, 0.9042]], "relaxed_in": "r²SCAN", "starting_structure": "a calculated one from the Open Quantum Materials Database"}, "ground_state": {"method": "r²SCAN", "program": "our DFT code", "energy_above_hull_meV_per_atom": 123, "magnetic_order": "antiferromagnetic"}, "notes_on_the_results": {"notes": ["Within 1.5 eV of the Fermi level the density of states, per eV and atom and averaged over about 0.1 eV, is highest (1.43) at −0.85 eV. Within 1.5 eV of the Fermi level it is lowest (0.71) at the lower end of that range."]}, "run_times": {"this_property": ["Our DFT code, r²SCAN single point with density of states (18 atoms, 135 k-points, 612-point k-mesh for the density of states, spin-polarised): 2.3 min on 16 vCPUs (AMD EPYC)."]}}